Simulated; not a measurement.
{"molecule": "ScCl2(NCO)", "what": "How dichloro(isocyanato)scandium ionises, takes up an electron and breaks into ions, in the gas", "formula": "CCl2NOSc", "ligands": {"NCO": "isocyanato"}, "about": "Each species is calculated as one molecule in vacuum, in its lowest form found. Molecules are chosen to fill series, and some have never been made.", "series": ["The ions of MCl2(NCO), in the gas", "The ions of ScCl2X, in the gas", "The ions of ScCl₃₋ₙ(NCO)ₙ, in the gas", "Ions by the loss of Cl from MCl2(NCO), in the gas", "Ions by the loss of Cl from ScCl2X, in the gas", "Ions by the loss of NCO from MCl2(NCO), in the gas", "Ions by the loss of X from ScCl2X, in the gas"], "method": {"program": "PySCF 2.15.1, with density fitting. Our own code converges most of its orbitals, by direct minimisation, moves the atoms, and does some of its sums in a faster order.", "structures": "Relaxed in ωB97X-D3(BJ) and def2-TZVP (def2-SVP on C and H past 12 atoms), with core potentials beyond Kr, and with diffuse s and p functions for an anion. Differences of its forces gave the harmonic vibrations. Hirshfeld's charges and spins rest on spherical, spin-restricted Hartree–Fock atoms in their ground configurations, with fractional fillings.", "search": "A neutral's shapes, conformers and spins were searched with the learned potential OrbMol-v2, and then with DFT. Each ion was relaxed in its likely spins, first in def2-SVP, from the neutral's structure, from forms that the potential proposed and, with up to 8 atoms, from stretched and bent ones. It's the lowest form that any start reached, even if its bonds changed. Other isomers weren't searched for, and may lie lower.", "energies": "Differences of single points on those structures, with all electrons and scalar relativity (X2C), in x2c-TZVPPall with diffuse s, p and d functions (on H, x2c-TZVPall with a diffuse s). Each electronic state is the lowest found in ωB97X-D3(BJ), and the other methods start from it. Open shells are unrestricted, and so is a singlet where that was found to lower it. The main method is ωB97M-V, whose VV10 term is added after convergence, and B2GP-PLYP is a double hybrid. Each species has the spin that is lowest in ωB97M-V, unless all three other functionals put another lower. PBE0, and r²SCAN more so, tend to spread a hole or an extra electron too widely, which makes such ions too stable. An anion counts only if it holds its electron, in ωB97M-V and at its own structure, since the energy of one that doesn't depends on the basis.", "CCSD(T)": "On BHandHLYP's determinant of the same state, in x2c-QZVPPall with diffuse s to f functions (on H, x2c-TZVPPall with diffuse s and p). The empty orbitals are cut to the natural ones with fillings over about 10⁻⁴, and MP2 adds the rest. The valence is correlated, with the outer core of groups 1 to 12 and the filled d shell of groups 13 and 14. It isn't extrapolated to a complete basis.", "shared_terms": "Every method's value includes the same spin–orbit shift, from two-component X2C with Boettger's screening, in a split-valence basis, with 30% exact and 70% non-collinear Slater exchange, whose spin part is scaled where a transition metal's spin would otherwise change. In tests that scaling itself lowered a state by up to 0.14 eV (2% of an ionisation energy), and which states had it isn't recorded. The shift can also miss much of a degenerate level's lowering, which matters most in small radicals of heavy metals. Adiabatic values and thresholds are for 0 K, with the same unscaled zero-point energies. Vertical ones have none. An affinity is positive where the anion lies below the neutral.", "neutrals_whose_search_was_refined_in_PBE0-D3(BJ)_in_dft": ["ScCl2(NCO)", "ScCl2", "NCO"]}, "checks_against_measurements": ["On 24 measured vertical ionisation energies of transition metals' compounds (d⁰ and d¹⁰ halides and oxides, metallocenes and two carbonyls), ωB97M-V is off by a mean of 0.22 eV (2.3%), which passes the limit of 5% that was set beforehand, as do its trends. It had no case like this one, so this counts as unchecked.", "On 23 measured adiabatic ionisation energies of transition metals' compounds (small oxides, carbonyls, Cp compounds and three monofluorides), ωB97M-V is off by a mean of 0.22 eV (2.9%), which passes the limit of 5% that was set beforehand, as do its trends. It had no case like this one, so this counts as unchecked.", "On 36 measured adiabatic electron affinities of transition metals' compounds (mostly oxides and carbonyls, with only two halides), ωB97M-V is off by a mean of 0.20 eV (9.8%), which passes the limit of 12% that was set beforehand, as do its trends. It had no case like this one, so this counts as unchecked.", "On 14 measured vertical detachment energies (two thirds of them of metal halides' closed-shell anions), ωB97M-V is off by a mean of 0.13 eV (2.7%), but that is too few to judge. It gave no value for 1 more. Its mean signed error is -2.0%, and its largest is 0.22 eV. Its differences between related molecules are 17% off, and 5 of the 5 that are clearly not zero have the right sign. The other methods' mean errors are PBE0-D3(BJ) 11.1% on 14, r²SCAN-D4 15.0% on 14, B2GP-PLYP-D3(BJ) 5.4% on 14, CCSD(T) 1.2% on 14.", "On 16 measured thresholds of dissociative ionisation (of halomethanes, three hydrides and three carbonyls), ωB97M-V is off by a mean of 0.25 eV (2.1%), which passes the limit of 3% that was set beforehand, as do its trends. It had no case like this one, so this counts as unchecked.", "Vertical affinities and the other thresholds have no check of their own."], "check_of_the_search": "120 of these molecules, of up to 25 atoms, were drawn at random and calculated again from other starts, with twice the search. Of 63 main-group ones, 59 kept their ionisation energies and adiabatic affinity within 0.05 eV (about 0.5% of an ionisation energy), and in 1 a value changed by over 0.2 eV or only one search found the ion. Of 57 with a transition metal, 54 kept their ionisation energies and adiabatic affinity within 0.05 eV (about 0.5% of an ionisation energy), and in none a value changed by over 0.2 eV or only one search found the ion.", "check_in_a_second_code": "Psi4 1.11 repeated ωB97M-V's single points for 56 small molecules drawn at random, from its own first guess and with no search for the electronic state. Of 99 adiabatic ionisation energies and affinities, 88 agree within 0.02 eV (about 0.2% of an ionisation energy, or 1% of an affinity), and 9 differ by over 0.1 eV. In 8 of those Psi4's total energies are the higher, as they would be if it stopped in a higher state. The median difference is 0.3 meV. ", "doubts": ["Some of these results are doubtful; see the notes after them."], "ionisation": {"vertical_ionisation_energy": {"eV": {"ωB97M-V": 11.12, "PBE0-D3(BJ)": 10.75, "r²SCAN-D4": 10.45, "B2GP-PLYP-D3(BJ)": 11.24, "CCSD(T)": 11.18}, "agreement": "They agree on its sign, and span 0.79 eV (7% of ωB97M-V's).", "of_which_eV": {"spin–orbit": 0.0}}, "adiabatic_ionisation_energy": {"eV": {"ωB97M-V": 10.62, "PBE0-D3(BJ)": 10.53, "r²SCAN-D4": 10.35, "B2GP-PLYP-D3(BJ)": 10.76, "CCSD(T)": 10.7}, "agreement": "They agree on its sign, and span 0.41 eV (4% of ωB97M-V's).", "of_which_eV": {"zero-point": -0.04, "spin–orbit": 0.0}}, "the_ion's_relaxation_from_the_neutral's_structure_in_ωB97M-V_eV": -0.45, "the_orbital_that_is_emptied_in_ωB97M-V": {"percent_on": {"N 2p": 53, "O 2p": 30, "Cl 3p": 13}, "rms_radius_Å": 2.0, "without_that_electron_it_is_a": "doublet"}}, "attachment": {"vertical_electron_affinity": {"eV": {"ωB97M-V": 1.59, "PBE0-D3(BJ)": 1.61, "r²SCAN-D4": 1.59, "B2GP-PLYP-D3(BJ)": 1.53, "CCSD(T)": 1.53}, "agreement": "They agree on its sign, and span 0.08 eV (5% of ωB97M-V's).", "of_which_eV": {"spin–orbit": 0.0}}, "adiabatic_electron_affinity": {"eV": {"ωB97M-V": 1.93, "PBE0-D3(BJ)": 1.87, "r²SCAN-D4": 1.84, "B2GP-PLYP-D3(BJ)": 1.81, "CCSD(T)": 1.79}, "agreement": "They agree on its sign, and span 0.14 eV (7% of ωB97M-V's).", "of_which_eV": {"zero-point": 0.03, "spin–orbit": 0.0}}, "anion's_vertical_detachment_energy": {"eV": {"ωB97M-V": 2.27, "PBE0-D3(BJ)": 2.23, "r²SCAN-D4": 2.15, "B2GP-PLYP-D3(BJ)": 2.14, "CCSD(T)": 2.14}, "agreement": "They agree on its sign, and span 0.13 eV (6% of ωB97M-V's).", "of_which_eV": {"spin–orbit": 0.0}}, "the_ion's_relaxation_from_the_neutral's_structure_in_ωB97M-V_eV": -0.32, "the_extra_electron's_orbital_in_the_relaxed_anion_in_ωB97M-V": {"percent_on": {"Sc 3d": 58, "Sc 4s": 26, "beyond the free atoms' filled and partly filled shells": 17}, "rms_radius_Å": 1.6, "without_that_electron_it_is_a": "singlet"}}, "breaking": {"a_threshold_is": "The least energy that an electron has to bring, for two parts at rest in their lowest forms. An ion can appear later than that, since no barrier or rate of breaking is calculated, and attachment happens only at the molecule's resonances, which aren't calculated either. A negative threshold means that the step gives out energy. To break a bond into neutrals or an ion pair, an electron usually has to excite the molecule first, which can take several eV more than the energy given. Only the breaks that are listed were calculated, and another, such as one within a ligand or the loss of H2 or HX, may need less.", "breaks": [{"parts": [{"species": "ScCl(NCO)", "name": "chloro(isocyanato)scandium", "spins": {"ScCl(NCO)": "doublet", "ScCl(NCO)⁺": "singlet", "ScCl(NCO)⁻": "singlet"}, "in_ωB97M-V_eV": {"adiabatic ionisation energy": 6.9, "adiabatic electron affinity": 1.67}}, {"species": "Cl", "name": "chlorine atom", "spins": {"Cl": "doublet", "Cl⁺": "triplet", "Cl⁻": "singlet"}, "in_ωB97M-V_eV": {"adiabatic ionisation energy": 12.99, "adiabatic electron affinity": 3.59}}], "thresholds": [{"bond dissociation energy at 0 K": "ScCl2(NCO) → ScCl(NCO) + Cl", "eV": {"ωB97M-V": 5.19, "PBE0-D3(BJ)": 5.22, "r²SCAN-D4": 5.35, "B2GP-PLYP-D3(BJ)": 5.4, "CCSD(T)": 5.53}, "agreement": "They agree on its sign, and span 0.34 eV (7% of ωB97M-V's).", "of_which_eV": {"zero-point": -0.05, "spin–orbit": -0.04}}, {"dissociative ionisation": "e⁻ + ScCl2(NCO) → ScCl(NCO)⁺ + Cl + 2 e⁻", "eV": {"ωB97M-V": 12.1, "PBE0-D3(BJ)": 12.04, "r²SCAN-D4": 12.03, "B2GP-PLYP-D3(BJ)": 12.15, "CCSD(T)": 12.2}, "agreement": "They agree on its sign, and span 0.17 eV (1% of ωB97M-V's).", "of_which_eV": {"zero-point": -0.02, "spin–orbit": -0.04}, "dissociation_energy_of_ScCl2(NCO)⁺_into_these_in_ωB97M-V_eV": 1.48}, {"dissociative ionisation": "e⁻ + ScCl2(NCO) → ScCl(NCO) + Cl⁺ + 2 e⁻", "eV": {"ωB97M-V": 18.18, "PBE0-D3(BJ)": 18.2, "r²SCAN-D4": 18.38, "B2GP-PLYP-D3(BJ)": 18.29, "CCSD(T)": 18.43}, "agreement": "They agree on its sign, and span 0.25 eV (1% of ωB97M-V's).", "of_which_eV": {"zero-point": -0.05, "spin–orbit": -0.01}, "dissociation_energy_of_ScCl2(NCO)⁺_into_these_in_ωB97M-V_eV": 7.56}, {"dissociative attachment": "e⁻ + ScCl2(NCO) → ScCl(NCO)⁻ + Cl", "eV": {"ωB97M-V": 3.52, "PBE0-D3(BJ)": 3.7, "r²SCAN-D4": 3.84, "B2GP-PLYP-D3(BJ)": 3.65, "CCSD(T)": 3.63}, "agreement": "They agree on its sign, and span 0.32 eV (9% of ωB97M-V's).", "of_which_eV": {"zero-point": -0.07, "spin–orbit": -0.04}, "dissociation_energy_of_ScCl2(NCO)⁻_into_these_in_ωB97M-V_eV": 5.46}, {"dissociative attachment": "e⁻ + ScCl2(NCO) → ScCl(NCO) + Cl⁻", "eV": {"ωB97M-V": 1.61, "PBE0-D3(BJ)": 1.7, "r²SCAN-D4": 1.78, "B2GP-PLYP-D3(BJ)": 1.89, "CCSD(T)": 2.0}, "agreement": "They agree on its sign, and span 0.39 eV (24% of ωB97M-V's).", "of_which_eV": {"zero-point": -0.05, "spin–orbit": 0.0}, "dissociation_energy_of_ScCl2(NCO)⁻_into_these_in_ωB97M-V_eV": 3.54}, {"ion pair": "e⁻ + ScCl2(NCO) → ScCl(NCO)⁺ + Cl⁻ + e⁻", "eV": {"ωB97M-V": 8.51, "PBE0-D3(BJ)": 8.52, "r²SCAN-D4": 8.46, "B2GP-PLYP-D3(BJ)": 8.64, "CCSD(T)": 8.68}, "agreement": "They agree on its sign, and span 0.22 eV (3% of ωB97M-V's).", "of_which_eV": {"zero-point": -0.02, "spin–orbit": 0.0}}]}, {"parts": [{"species": "ScCl2", "name": "scandium dichloride", "spins": {"ScCl2": "doublet", "ScCl2⁺": "singlet", "ScCl2⁻": "singlet"}, "in_ωB97M-V_eV": {"adiabatic ionisation energy": 7.17, "adiabatic electron affinity": 1.57}}, {"species": "NCO", "name": "the neutral radical of the isocyanato ligand", "spins": {"NCO": "doublet", "NCO⁺": "triplet", "NCO⁻": "singlet"}, "in_ωB97M-V_eV": {"adiabatic ionisation energy": 11.67, "adiabatic electron affinity": 3.48}}], "thresholds": [{"bond dissociation energy at 0 K": "ScCl2(NCO) → ScCl2 + NCO", "eV": {"ωB97M-V": 5.13, "PBE0-D3(BJ)": 5.26, "r²SCAN-D4": 5.23, "B2GP-PLYP-D3(BJ)": 5.51, "CCSD(T)": 5.61}, "agreement": "They agree on its sign, and span 0.48 eV (9% of ωB97M-V's).", "of_which_eV": {"zero-point": -0.1, "spin–orbit": 0.0}}, {"dissociative ionisation": "e⁻ + ScCl2(NCO) → ScCl2⁺ + NCO + 2 e⁻", "eV": {"ωB97M-V": 12.3, "PBE0-D3(BJ)": 12.27, "r²SCAN-D4": 12.17, "B2GP-PLYP-D3(BJ)": 12.53, "CCSD(T)": 12.53}, "agreement": "They agree on its sign, and span 0.36 eV (3% of ωB97M-V's).", "of_which_eV": {"zero-point": -0.08, "spin–orbit": 0.0}, "dissociation_energy_of_ScCl2(NCO)⁺_into_these_in_ωB97M-V_eV": 1.68}, {"dissociative ionisation": "e⁻ + ScCl2(NCO) → ScCl2 + NCO⁺ + 2 e⁻", "eV": {"ωB97M-V": 16.8, "PBE0-D3(BJ)": 16.98, "r²SCAN-D4": 16.96, "B2GP-PLYP-D3(BJ)": 17.22, "CCSD(T)": 17.29}, "agreement": "They agree on its sign, and span 0.49 eV (3% of ωB97M-V's).", "of_which_eV": {"zero-point": -0.13, "spin–orbit": 0.0}, "dissociation_energy_of_ScCl2(NCO)⁺_into_these_in_ωB97M-V_eV": 6.18}, {"dissociative attachment": "e⁻ + ScCl2(NCO) → ScCl2⁻ + NCO", "eV": {"ωB97M-V": 3.56, "PBE0-D3(BJ)": 3.76, "r²SCAN-D4": 3.79, "B2GP-PLYP-D3(BJ)": 3.89, "CCSD(T)": 3.85}, "agreement": "They agree on its sign, and span 0.33 eV (9% of ωB97M-V's).", "of_which_eV": {"zero-point": -0.11, "spin–orbit": 0.0}, "dissociation_energy_of_ScCl2(NCO)⁻_into_these_in_ωB97M-V_eV": 5.49}, {"dissociative attachment": "e⁻ + ScCl2(NCO) → ScCl2 + NCO⁻", "eV": {"ωB97M-V": 1.65, "PBE0-D3(BJ)": 1.85, "r²SCAN-D4": 1.88, "B2GP-PLYP-D3(BJ)": 1.92, "CCSD(T)": 2.03}, "agreement": "They agree on its sign, and span 0.38 eV (23% of ωB97M-V's).", "of_which_eV": {"zero-point": -0.08, "spin–orbit": 0.0}, "dissociation_energy_of_ScCl2(NCO)⁻_into_these_in_ωB97M-V_eV": 3.58}, {"ion pair": "e⁻ + ScCl2(NCO) → ScCl2⁺ + NCO⁻ + e⁻", "eV": {"ωB97M-V": 8.82, "PBE0-D3(BJ)": 8.86, "r²SCAN-D4": 8.82, "B2GP-PLYP-D3(BJ)": 8.93, "CCSD(T)": 8.95}, "agreement": "They agree on its sign, and span 0.13 eV (1% of ωB97M-V's).", "of_which_eV": {"zero-point": -0.06, "spin–orbit": 0.0}}]}], "notes": ["In ωB97M-V the lowest dissociative ionisation here is e⁻ + ScCl2(NCO) → ScCl(NCO)⁺ + Cl + 2 e⁻, at 12.10 eV. It's the lowest in the other methods too.", "In ωB97M-V the lowest dissociative attachment here is e⁻ + ScCl2(NCO) → ScCl(NCO) + Cl⁻, at 1.61 eV. It's the lowest in the other methods too."]}, "structures": [{"species": "ScCl2(NCO)", "spin": "singlet", "in_ωB97X-D3(BJ)": {"parts": [{"part": "Sc", "count": 1, "Hirshfeld_charge_e": 0.79}, {"part": "Cl", "count": 2, "distances_Å": {"Sc–Cl": 2.276}, "Hirshfeld_charge_e": -0.24}, {"part": "NCO", "count": 1, "distances_Å": {"Sc–N": 1.966}, "Hirshfeld_charge_e": -0.31}], "angles_degrees": {"Cl–Sc–Cl": [121], "Cl–Sc–N": [119]}, "zero_point_energy_eV": 0.428, "harmonic_wavenumbers_cm⁻¹": "31 45 92 115 145 358 493 499 663 672 1463 2326", "atoms_Å": "Sc 0.000 0.000 0.000; Cl 0.700 -2.165 -0.016; Cl 1.400 1.691 -0.601; O -4.076 0.913 1.167; C -2.980 0.668 0.855; N -1.846 0.416 0.533"}}, {"species": "ScCl2(NCO)⁺", "spin": "doublet", "⟨S²⟩_in_ωB97M-V": 0.77, "starts_relaxed": {"by the learned potential": 22, "by DFT": 8}, "in_ωB97X-D3(BJ)": {"parts": [{"part": "Sc", "count": 1, "Hirshfeld_charge_e": 0.9, "Hirshfeld_spin": 0.01}, {"part": "Cl", "count": 2, "distances_Å": {"Sc–Cl": 2.209}, "Hirshfeld_charge_e": -0.12, "Hirshfeld_spin": 0.02}, {"part": "NCO", "count": 1, "distances_Å": {"Sc–N": 2.197}, "Hirshfeld_charge_e": 0.34, "Hirshfeld_spin": 0.95}], "angles_degrees": {"Cl–Sc–Cl": [122], "Cl–Sc–N": [105, 107]}, "zero_point_energy_eV": 0.385, "harmonic_wavenumbers_cm⁻¹": "25 36 82 105 138 302 464 534 564 608 1364 1983", "atoms_Å": "Sc 0.000 0.000 0.000; Cl 0.793 -1.554 1.355; Cl 1.038 1.920 -0.337; O -3.839 1.172 2.130; C -2.938 0.841 1.493; N -1.987 0.482 0.803"}}, {"species": "ScCl2(NCO)⁻", "spin": "doublet", "⟨S²⟩_in_ωB97M-V": 0.75, "starts_relaxed": {"by the learned potential": 22, "by DFT": 7}, "in_ωB97X-D3(BJ)": {"parts": [{"part": "Sc", "count": 1, "Hirshfeld_charge_e": 0.3, "Hirshfeld_spin": 0.94}, {"part": "Cl", "count": 2, "distances_Å": {"Sc–Cl": 2.395}, "Hirshfeld_charge_e": -0.39, "Hirshfeld_spin": 0.02}, {"part": "NCO", "count": 1, "distances_Å": {"Sc–N": 2.103}, "Hirshfeld_charge_e": -0.51, "Hirshfeld_spin": 0.02}], "angles_degrees": {"Cl–Sc–Cl": [122], "Cl–Sc–N": [119]}, "zero_point_energy_eV": 0.401, "harmonic_wavenumbers_cm⁻¹": "29 42 80 89 125 273 389 392 668 669 1408 2304", "atoms_Å": "Sc 0.000 0.000 0.000; Cl 1.020 -2.151 -0.257; Cl 1.194 2.032 -0.425; O -4.284 0.231 1.297; C -3.147 0.171 0.952; N -2.010 0.110 0.608"}}], "notes_on_the_results": {"doubts": ["ωB97M-V is 0.49 eV from CCSD(T) for e⁻ + ScCl2(NCO) → ScCl2 + NCO⁺ + 2 e⁻ (and over 0.35 eV for 3 more thresholds), so the main value is unsure.", "In the reference determinant of CCSD(T), ScCl(NCO)⁻ is a mixture of spins (⟨S²⟩ is 0.31, against 0.00 for a pure singlet), which makes CCSD(T) less sure.", "In the reference determinant of CCSD(T), ScCl2⁻ is a mixture of spins (⟨S²⟩ is 0.34, against 0.00 for a pure singlet), which makes CCSD(T) less sure."]}, "run_times": ["ωB97X-D3(BJ) relaxations of a neutral species, with its vibrations, and its single points in four functionals and with spin–orbit coupling, and its ions at that structure, its Hartree–Fock orbitals and its dipole in small fields, in PySCF, 5 runs (1 to 6 atoms): 20 to 1,217 s each on 4 vCPUs (AMD EPYC).", "CCSD(T) in a quadruple-zeta basis, in PySCF, 12 runs (5 to 6 atoms): 83 to 2,369 s each on 16 vCPUs (AMD EPYC, Intel Xeon).", "search over the ions' shapes, conformers and spins, with the learned potential OrbMol-v2, 4 runs (3 to 6 atoms): 12 to 29 s each on 4 vCPUs (AMD EPYC).", "ωB97X-D3(BJ) relaxations of a cation, with its vibrations, and its single points in four functionals and with spin–orbit coupling, in PySCF, 5 runs (1 to 6 atoms): 14 to 1,379 s each on 4 vCPUs (AMD EPYC).", "ωB97X-D3(BJ) relaxations of an anion, with its vibrations, and its single points in four functionals and with spin–orbit coupling, in PySCF, 5 runs (1 to 6 atoms): 13 to 1,614 s each on 4 vCPUs (AMD EPYC).", "search over shapes, conformers and spins, with the learned potential OrbMol-v2 (5 atoms): 18 s on 4 vCPUs (AMD EPYC).", "CCSD(T) in a quadruple-zeta basis, in PySCF, 6 runs (1 to 3 atoms): 6 to 46 s each on 4 vCPUs (AMD EPYC).", "CCSD(T) in a quadruple-zeta basis, in PySCF, 3 runs (3 atoms): 49 to 475 s each on 8 vCPUs (AMD EPYC)."]}